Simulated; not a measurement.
{"formula": "ZnGeP2", "space_group": "I-42d", "property": "how the gap and the moments change with volume and pressure", "method": {"name": "a calculation under pressure, starting from the crystal as relaxed in BEEF-vdW", "program": "VASP 6.6.1", "run_in": "BEEF-vdW", "as_run": ["VASP calculated the response to pressure, in BEEF-vdW."], "in_general": "The crystal is held at 2% less and more volume, or 1% if its gap is narrow, with its shape and atoms relaxed, in the ground state's own method and magnetic order. The gap is that method's own, and not a hybrid's. No slope counts where the two sides differ widely, as when another band edge or spin state takes over. Our DFT code or VASP gives each cell's forces, stress, moments and levels. Our DFT code relaxes the atoms, and our own scripts do so for VASP, whose stress they correct for its cutoff. They also choose the cells and take differences."}, "notes": ["These calculations were built for searches that have targets. A number that is said to meet or count for no target, or not to be judged, is one that we don't rely on."], "values": {"gap's_slope_with_the_logarithm_of_the_volume_in_eV": null, "gap's_slope_with_pressure_in_meV_per_GPa": null, "least_direct_gap's_slope_with_the_logarithm_of_the_volume_in_eV": -7.03, "growth_of_the_moments_for_1%_more_volume_in_%": null, "bulk_modulus_under_hydrostatic_pressure_in_GPa": 72}, "structure": {"cell": {"a": 5.524, "c": 10.874}, "sites": [["Zn", "4a", 0, 0, 0], ["Ge", "4b", 0, 0, 0.5], ["P", "8d", 0.2548, 0.25, 0.125]], "relaxed_in": "BEEF-vdW", "starting_structure": "a measured one from the Crystallography Open Database"}, "notes_on_the_results": {"notes": ["VASP calculated the response to pressure, in BEEF-vdW.", "Under pressure: with 2% less and more volume (steps of 0.02 in ln V), and the shape and atoms relaxed, the pressure changes by +1.50 and −1.38 GPa, which is a bulk modulus of 72.2 GPa. Each 1% of volume changes a by 0.34% and c by 0.32%.", "The BEEF-vdW gap changes by +110 meV when squeezed and by −139 meV when stretched. Those make no single slope, as the bottom of the conduction bands moves to another k-point when squeezed. The squeezed side alone gives a dE/d ln V of −5.48 eV and the stretched side −6.96, and neither counts for a target.", "The least direct gap changes by +142 meV when squeezed and by −139 meV when stretched, so its dE/d ln V is −7.03 eV and its dE/dP is 97.4 meV per GPa."]}, "run_times": {"this_calculation": ["The learned potential PET-OMat, finite-difference Hessian to precondition DFT's relaxation, 5 runs (8 atoms): 9 to 12 s each on 4 vCPUs (AMD EPYC), summing to 53 s.", "VASP, BEEF-vdW relaxation in a fixed cell, 5 runs (8 atoms, 245 k-points): from 59 s (2 steps) to 72 s (1 step) on 16 vCPUs, summing to 5.6 min.", "VASP, BEEF-vdW single point with band energies, 3 runs (8 atoms, 75 k-points, bands at 40 k-points): 30 to 50 s each on 16 vCPUs (AMD EPYC), summing to 2.0 min.", "Together these used 2.1 vCPU-hours."]}}